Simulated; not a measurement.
{"formula": "LaFeRhGe2", "space_group": "I-4m2", "property": "electric field gradients and quadrupole couplings", "method": {"name": "r²SCAN", "program": "dft", "known_error": "In our tests on 74 crystals, none a known magnet or with a U, 83 quadrupole couplings lay typically 10% from the measured ones, but small ones can be far off, and in four salts with nearly degenerate d orbitals Fe's Mössbauer splittings were mostly 1.6 to 3 times too large."}, "notes": ["The gradients are for atoms at rest. Vzz is the tensor's principal value of largest size. A coupling is the size of eQVzz/h, for the isotope's tabulated quadrupole moment Q (Stone, IAEA, INDC(NDS)-0833, 2021).", "The gradients are those of the magnetic state, whose order, uneven filling of the orbitals or slight distortion can give a site a gradient or an asymmetry that the structure's symmetry forbids. Where it makes a site's atoms differ, the largest is given. An NQR line leaves out the hyperfine field of that order, which would split it.", "The remaining notes are on the crystal's structure and ground state.", "r²SCAN puts the magnetic metals Cr, Fe and Co too low in energy beside many of their compounds, so one that has been made can seem unstable, most of all where that element is among its competing phases.", "r²SCAN can give a metal moments that are too large, or that the real one lacks, and can choose the wrong order."], "caution": "Some of these results are doubtful; see the notes after them.", "values": {"sites": {"La": {"Vzz_1e21_V_per_m2": -5.78, "asymmetry": 0.06, "Vzz_axis": "along c", "isotope": "139La", "quadrupole_coupling_size_MHz": 28.8, "highest_NQR_line_MHz": 6.17}, "Fe": {"Vzz_1e21_V_per_m2": 1.25, "asymmetry": 0.51}, "Rh": {"Vzz_1e21_V_per_m2": -0.46, "asymmetry": 0.0}, "Ge": {"Vzz_1e21_V_per_m2": 8.61, "asymmetry": 0.36, "isotope": "73Ge", "quadrupole_coupling_size_MHz": 40.8, "highest_NQR_line_MHz": 6.73}}}, "structure": {"cell": {"a": 4.187, "c": 10.605}, "sites": [["La", "2a", 0, 0, 0], ["Fe", "2c", 0, 0.5, 0.25], ["Rh", "2d", 0, 0.5, 0.75], ["Ge", "4e", 0, 0, 0.3732]], "relaxed_in": "r²SCAN", "starting_structure": "a calculated one, made by putting other elements into a structure from the Materials Project or the Crystallography Open Database and relaxing it with the learned potential PET-OMat"}, "ground_state": {"method": "r²SCAN", "program": "dft", "energy_above_hull_meV_per_atom": 60, "magnetic_order": "antiferromagnetic"}, "notes_on_the_results": {"notes": ["At Fe, Rh and Ge, a coarser mesh of k-points may change the gradient by up to a quarter, or by 0.04 × 10²¹ V/m² where it is small.", "The remaining notes are on the crystal's structure and ground state.", "In its magnetic order, a distortion strains the crystal by up to 0.3%, which is averaged out in the structure that is given."]}, "run_times": {"this_property": ["r²SCAN single point with electric field gradients, 2 runs (10 atoms, spin-polarised): 2.2 min (1,024 k-points) and 3.6 min (2,160 k-points) on 16 vCPUs (AMD EPYC)."]}}